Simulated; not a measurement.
{"formula": "EuSeO3", "space_group": "Pnma", "property": "electric field gradients and quadrupole couplings", "method": {"name": "r²SCAN", "program": "dft", "known_error": "In our tests on 74 crystals, none a known magnet or with a U, 83 quadrupole couplings lay typically 10% from the measured ones, but small ones can be far off, and in four salts with nearly degenerate d orbitals Fe's Mössbauer splittings were mostly 1.6 to 3 times too large."}, "notes": ["The gradients are for atoms at rest. Vzz is the tensor's principal value of largest size. A coupling is the size of eQVzz/h, for the isotope's tabulated quadrupole moment Q (Stone, IAEA, INDC(NDS)-0833, 2021). A site's number counts its element's sites in the structure's order.", "Spin–orbit coupling is left out, which can move the gradients at and beside Eu. In our tests it moved some heavy elements' by next to nothing, and Bi's in Bi₂Se₃ by over half.", "We haven't compared a gradient at Eu with measurement, so the known error doesn't cover it.", "The gradients are those of the magnetic state, whose order, uneven filling of the orbitals or slight distortion can give a site a gradient or an asymmetry that the structure's symmetry forbids. Where it makes a site's atoms differ, the largest is given. An NQR line leaves out the hyperfine field of that order, which would split it.", "The remaining notes are on the crystal's structure and ground state.", "r²SCAN can make the volume of a compound of divalent Eu 5% too small.", "r²SCAN puts europium's filled 4f states too high, so the real gap may be much wider than r²SCAN's.", "r²SCAN can choose the wrong magnetic order, or give one to a crystal that really has none."], "values": {"sites": {"Eu": {"Vzz_1e21_V_per_m2": -9.24, "asymmetry": 0.26, "isotope": "151Eu", "quadrupole_coupling_size_MHz": 202, "highest_NQR_line_MHz": 59.8}, "Se": {"Vzz_1e21_V_per_m2": -33.1, "asymmetry": 0.04}, "O1": {"Vzz_1e21_V_per_m2": 13.1, "asymmetry": 0.18, "Vzz_axis": "towards a neighbouring Se", "isotope": "17O", "quadrupole_coupling_size_MHz": 8.13, "highest_NQR_line_MHz": 2.42}, "O2": {"Vzz_1e21_V_per_m2": 13.4, "asymmetry": 0.04, "Vzz_axis": "towards a neighbouring Se", "isotope": "17O", "quadrupole_coupling_size_MHz": 8.3, "highest_NQR_line_MHz": 2.49}}}, "structure": {"cell": {"a": 12.367, "b": 5.418, "c": 4.441}, "sites": [["Eu", "4c", 0.1492, 0.25, 0.0367], ["Se", "4c", 0.4226, 0.25, 0.0035], ["O", "4c", 0.4438, 0.25, 0.624], ["O", "8d", 0.1665, 0.5097, 0.5404]], "relaxed_in": "r²SCAN", "starting_structure": "a calculated one from the Open Quantum Materials Database"}, "ground_state": {"method": "r²SCAN", "program": "dft", "energy_above_hull_meV_per_atom": 39, "magnetic_order": "ferromagnetic"}, "notes_on_the_results": {"notes": ["By Löwdin's projections, O1's p orbital along the axis of Vzz holds 1.40 electrons, and the two across it 1.78 each on average; O2's p orbital along the axis of Vzz holds 1.39 electrons, and the two across it 1.77 each on average. These counts move charge from anions to cations, so they compare only between sites with like neighbours, and to about 0.03 electron. In our tests such counts followed large changes of a gradient, but not always those of about 10%."]}, "run_times": {"this_property": ["r²SCAN single point with electric field gradients (20 atoms, 120 k-points, spin-polarised): 21 s on 16 vCPUs (AMD EPYC).", "r²SCAN single point (20 atoms, 120 k-points, spin-polarised): 55 s on 16 vCPUs (Intel Xeon).", "Together these used 20 vCPU-minutes."]}}